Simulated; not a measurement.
{"formula": "ThCr2Si2", "space_group": "I4/mmm", "property": "orbital make-up of the electronic states", "method": {"name": "r²SCAN, with Löwdin's projections of the states", "program": "our DFT code", "known_error": "In our tests on 61 crystals, our DFT code and VASP agreed within 0.05 eV on a centre and 1 point on a share nine times in ten, but another choice of orbitals often changes a share by 10 to 60% of itself, and typically moves a centre by 0.1 eV, or by 0.3 for an early metal's d and 0.7 for a metal's p."}, "notes": ["Our DFT code projects the states on free atoms' orbitals, made orthogonal by Löwdin's method, and our own script averages over energy, so counts and shares are approximate.", "A shell's centre is the mean energy of the middle 80% of its filled states, over all its element's atoms, and its marks are the means around their 10% and 90% points. Its count includes its share of the bonds, so a formally empty shell has one too.", "Energies are from the Fermi level, and states are counted down to −12 eV, or −17 for Th 6d, Cr 3d and Si 3p. A shell may have gaps between its marks, so its centre is a mean and needn't be a level. Weight in a distant band can pull a mark far out, and the centre too.", "Densities of states are of both spins, and are converged to about 5%, except beside narrow peaks and in dips. Those at the Fermi level are averaged over about 0.1 eV, so beside a steep edge they take in its tail.", "The rest of the states lies in shells that aren't named, such as most elements' outer s, or in no orbital, as between the atoms. Most metals' empty p shells aren't projected on, so their neighbours' counts and shares take in part of that weight.", "The d shell of Th is wide enough to take in part of the neighbours' states, so its weight in the filled states and at the Fermi level can be too high.", "The f shell of Th is empty in the free atom, so its count is mixed in from other states, and its weight in the filled states and at the Fermi level depends much on the projection.", "These states are calculated without spin–orbit coupling, which would split Th 5f and Th 6d.", "The remaining notes are on the crystal's structure and ground state.", "r²SCAN can give a metal moments that are too large, or that the real one lacks, and can choose the wrong order.", "r²SCAN's large moments on Cr made several metals' volumes over 5% too large in our tests."], "structure": {"cell": {"a": 4.141, "c": 10.472}, "sites": [["Th", "2a", 0, 0, 0], ["Cr", "4d", 0, 0.5, 0.25], ["Si", "4e", 0, 0, 0.3845]], "relaxed_in": "r²SCAN", "starting_structure": "a calculated one from the Materials Project"}, "values": {"filled_shells": {"Th 6d": {"electrons_per_atom": 2.9, "centre_eV": -3.02, "lower_mark_eV": -7.8, "upper_mark_eV": -1.1}, "Th 5f": {"electrons_per_atom": 0.5, "centre_eV": -2.0, "lower_mark_eV": -5.1, "upper_mark_eV": -0.4}, "Cr 3d": {"electrons_per_atom": 5.0, "centre_eV": -2.35, "lower_mark_eV": -4.2, "upper_mark_eV": -1.1}, "Si 3p": {"electrons_per_atom": 3.0, "centre_eV": -3.34, "lower_mark_eV": -5.9, "upper_mark_eV": -1.4}}, "states_at_the_fermi_level_per_eV_per_atom": 0.33, "mean_states_per_eV_per_atom_in_ranges_from_the_fermi_level": {"−1.5 to 0 eV": 0.5, "−0.3 to 0 eV": 0.21, "0 to 0.3 eV": 0.46, "0 to 1.5 eV": 0.78}, "shares_at_the_fermi_level_percent": {"Cr 3d": 45, "Si 3p": 16, "Th 5f": 16, "Th 6d": 13, "the rest": 10}, "states_at_the_fermi_level_per_eV_per_atom_of_its_element": {"Th 6d": 0.22, "Th 5f": 0.26, "Cr 3d": 0.37, "Si 3p": 0.13}}, "ground_state": {"method": "r²SCAN", "program": "our DFT code", "energy_above_hull_meV_per_atom": 0, "magnetic_order": "antiferromagnetic"}, "notes_on_the_results": {"notes": ["Within 1.5 eV of the Fermi level the density of states, per eV and atom and averaged over about 0.1 eV, is highest (1.26) at the upper end of that range. Within 1.5 eV of the Fermi level it is lowest (0.19) at −0.15 eV."]}, "run_times": {"this_property": ["Our DFT code, r²SCAN single point with density of states (5 atoms, 9×9×9 k-mesh, 17×17×17 k-mesh for the density of states, spin-polarised): 28 s on 16 vCPUs (AMD EPYC)."]}}